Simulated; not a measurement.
{"formula": "AgSc(SO4)2", "space_group": "C2/m", "property": "electronic permittivity and Born charges", "method": {"name": "HSE06 perturbation theory, with the ions held, on the structure from r²SCAN", "program": "dft", "known_error": "In our tests of HSE06 on 19 crystals without moments, the electronic permittivity was typically 2% from the measured one, and at worst 35% too low."}, "notes": ["The indices and the reflectance, at normal incidence, hold well below the gap and above the vibrations, and the polarisability is by Clausius and Mossotti's relation. A single permittivity is a mean over directions, and the single index and the reflectance follow from the mean electronic permittivity. The principal indices are listed lowest first, and the birefringence is their spread.", "Tensors have x along a and y in the plane of a and b, and a Born tensor is that of the atom at its site's listed position, with a row for each direction of the field. An element's sites are numbered in the structure's order.", "The structure's stability wasn't tested in HSE06.", "The remaining notes are on the crystal's structure and ground state.", "r²SCAN puts Cu's and Ag's filled d levels too high, so such a compound's gap is typically 0.8 to 1.5 eV too narrow, and can close."], "values": {"electronic_permittivity": 2.71, "refractive_index": 1.65, "principal_refractive_indices": [1.629, 1.648, 1.66], "birefringence": 0.031, "reflectance_below_the_gap": 0.06, "electronic_polarisability_Å3_per_formula_unit": 14.3, "electronic_permittivity_tensor": [[2.75, 0, 0.02], [0, 2.71, 0], [0.02, 0, 2.66]], "born_charges_e": [{"site": "Ag", "mean": 1.39, "tensor": [[1.52, 0, -0.08], [0, 1.14, 0], [0.23, 0, 1.49]]}, {"site": "Sc", "mean": 4.14, "tensor": [[4.33, 0, 0.61], [0, 4.33, 0], [-0.67, 0, 3.74]]}, {"site": "S", "mean": 4.11, "tensor": [[4.19, 0, -0.15], [0, 4.46, 0], [0.18, 0, 3.7]]}, {"site": "O1", "mean": -1.8, "tensor": [[-2.77, 0, 1.08], [0, -1.01, 0], [1.03, 0, -1.62]]}, {"site": "O2", "mean": -1.39, "tensor": [[-1.38, 0, -0.51], [0, -0.94, 0], [-0.58, 0, -1.84]]}, {"site": "O3", "mean": -1.85, "tensor": [[-1.49, -0.98, -0.34], [-0.92, -2.62, -0.57], [-0.21, -0.44, -1.43]]}]}, "structure": {"cell": {"a": 8.398, "b": 5.345, "c": 7.347, "beta": 92.75}, "sites": [["Ag", "2a", 0, 0, 0], ["Sc", "2c", 0, 0, 0.5], ["S", "4i", 0.3458, 0, 0.2738], ["O", "4i", 0.2309, 0, 0.4206], ["O", "4i", 0.2692, 0, 0.0933], ["O", "8j", 0.0507, 0.2745, 0.7004]], "relaxed_in": "r²SCAN", "starting_structure": "a calculated one from the Alexandria database"}, "ground_state": {"method": "r²SCAN", "program": "dft", "energy_above_hull_meV_per_atom": 15, "magnetic_order": "none"}, "run_times": {"this_property": ["HSE06 single point (12 atoms, 18 k-points): 9 s on 16 vCPUs (AMD EPYC).", "HSE06 DFPT permittivity and Born charges with their ground state (12 atoms, 18 k-points, further k-points of its own for the field's response): 50 s on 16 vCPUs (AMD EPYC).", "Together these used 16 vCPU-minutes."]}}